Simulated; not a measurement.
{"formula": "Eu2GeMoO8", "space_group": "I-4", "property": "Mössbauer parameters", "of": {"nucleus": "151Eu"}, "method": {"name": "r²SCAN", "program": "dft", "known_error": "In our tests its isomer shifts missed 26 measured ones by 1.3 mm/s on average, of a range of 14."}, "notes": ["The parameters are for atoms at rest. Velocities are for the γ ray of 21.54 keV. The coupling is eQVzz, for the ground level's tabulated quadrupole moment Q of +903 mb (Stone, IAEA, INDC(NDS)-0833, 2021). A site's number counts its element's sites in the structure's order.", "The isomer shift is against EuF₃, from the density at the nucleus by a straight line that is fitted to the measured shifts of 26 sites. It spreads the shifts of Eu(II) about half as widely again as they are measured. For Eu(III) it has held only in oxides and a fluoride. Beside Cl and Br, r²SCAN left that ion partly divalent, and its shift 4 mm/s too low. We haven't compared this nucleus's calculated couplings with measured ones.", "Spin–orbit coupling is left out, which can move the gradients at and beside Eu. In our tests it moved some heavy elements' by next to nothing, and Bi's in Bi₂Se₃ by over half.", "The gradients are those of the magnetic state, whose order, uneven filling of the orbitals or slight distortion can give a site a gradient or an asymmetry that the structure's symmetry forbids.", "The line was fitted to shifts from −13.6 to +0.8 mm/s, so one outside that range may be further off.", "The remaining notes are on the crystal's structure and ground state.", "r²SCAN puts Eu's filled 4f levels too high, which narrows the gap of a compound of divalent Eu or closes it, and its volume can be 5% too small. It also binds trivalent Eu too weakly, by about 0.6 eV for each Eu atom beyond its usual error, in our test against measurement.", "Beside the open 4f shell of trivalent Ce, Eu or Yb, the gap in r²SCAN usually opens at the 4f levels, and was 4 to 8 times too narrow in our tests on five oxides.", "r²SCAN can choose the wrong magnetic order, or give one to a crystal that really has none."], "caution": "The crystal's structure or ground state is in some doubt; see the notes after the results.", "values": {"sites": {"Eu1": {"isomer_shift_mm_per_s": 1.6, "quadrupole_coupling_mm_per_s": null}, "Eu2": {"isomer_shift_mm_per_s": 1.2, "quadrupole_coupling_mm_per_s": null}}, "mean_isomer_shift_mm_per_s": 1.4}, "structure": {"cell": {"a": 5.168, "c": 11.205}, "sites": [["Eu", "2a", 0, 0, 0], ["Eu", "2c", 0, 0.5, 0.25], ["Ge", "2b", 0, 0, 0.5], ["Mo", "2d", 0, 0.5, 0.75], ["O", "8g", 0.1516, 0.2474, 0.8322], ["O", "8g", 0.1621, 0.761, 0.4133]], "relaxed_in": "r²SCAN", "starting_structure": "a guess, made by putting other elements into another crystal's structure, and relaxing or resizing it with learned potentials"}, "ground_state": {"method": "r²SCAN", "program": "dft", "energy_above_hull_meV_per_atom": 0, "magnetic_order": "ferromagnetic"}, "notes_on_the_results": {"notes": ["At Eu1 the calculation gives a quadrupole coupling eQVzz of −1.73 mm/s, from Vzz = −1.38 along c and η = 0, with Vzz in 10²¹ V/m².", "At Eu2 the calculation gives a quadrupole coupling eQVzz of −12.78 mm/s, from Vzz = −10.2 along c and η = 0, with Vzz in 10²¹ V/m².", "No quadrupole coupling is given as a value, since the f shell isn't half full, and this calculation can't be relied on for which of its orbitals are filled.", "No hyperfine field is given, since in our tests at Eu and Gd its contact part was 3 to 8 times the whole measured field.", "The remaining notes are on the crystal's structure and ground state.", "Its Eu has a moment of about 6 μB, which marks it as trivalent, or nearly so. The real trivalent ion has no moment in its ground state, since its orbital moment, which is left out here, cancels its spin. r²SCAN also puts its one empty majority-spin 4f level at or just above the Fermi level, which closes any real gap or makes it far too narrow."]}, "run_times": {"this_property": ["r²SCAN single point with electric field gradients (12 atoms, 256 k-points, spin-polarised): 3.6 min on 4 vCPUs (Intel Xeon)."]}}